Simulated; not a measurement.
{"formula": "ScCo2Ga", "space_group": "Fm-3m", "property": "optical response and colour of a metal", "method": {"name": "r²SCAN", "program": "dft", "known_error": "In our tests on 21 metals, its reflectance near 633 nm missed the measured one by 4 percentage points in the median, but by 19 to 28 in copper, TiN and AuAl₂, and in an earlier test by 38 in VN."}, "notes": ["The spectrum is that of independent particles, without local fields or spin–orbit coupling. The free electrons' damping isn't calculated, but taken as 0.1 eV. The transitions between bands are smeared by 0.1 eV, and their lifetimes, which would smooth peaks and dips, are left out.", "A reflectance is a flat surface's at normal incidence, and the colour is that of its mirror reflection in daylight. They and ε are means over polarisations. The film is free-standing and has that mean ε, and the sunlight is AM1.5G. The sphere is far smaller than the wavelength, and a value for a range is a mean over photon energy. The dip is the lowest clear local minimum from 390 to 750 nm, and its place is only rough.", "These are the figures of the magnetic order that is given, and can change much with that order. The plasma energy and colour can be far off if the moments are false. Its magnetic order, with its orbitals, has less symmetry than the structure, and so adds to any difference between polarisations. Domains, or warmth, would average that part out.", "The lowest plasmon is taken as the first energy at which ε₁ rises through zero with an ε₂ under 2, or under 5 if that zero is sharp. The strongest peak of energy loss can lie far higher. Over 8 eV ε₁ often grazes zero, so the plasmon can be many eV wide, and another zero could have counted. Its energy hasn't been tested against measurement.", "The remaining notes are on the crystal's structure and ground state.", "r²SCAN puts the magnetic metals Cr, Fe and Co too low in energy beside many of their compounds, so one that has been made can seem unstable, most of all where that element is among its competing phases.", "r²SCAN can give a metal moments that are too large, or that the real one lacks, and can choose the wrong order."], "caution": "The crystal's structure or ground state is in some doubt; see the notes after the results.", "structure": {"cell": {"a": 5.967}, "sites": [["Sc", "4a", 0, 0, 0], ["Co", "8c", 0.25, 0.25, 0.25], ["Ga", "4b", 0.5, 0.5, 0.5]], "relaxed_in": "r²SCAN", "starting_structure": "a calculated one from the Open Quantum Materials Database"}, "values": {"unscreened_plasma_energy_of_free_electrons_eV": 3.53, "polarisation_of_plasmon_and_onset": "in the direction in which the crystal conducts best", "lowest_plasmon_eV": 15.57, "interband_onset_eV": null, "reflectance_percent": {"450 nm": 47, "550 nm": 51, "633 nm": 50, "650 nm": 49}, "permittivity_at_633_nm": {"ε1": 6.2, "ε2": 20}, "dip_in_reflectance": {"wavelength_nm": 700, "reflectance_percent": 48}, "interband_ε2": {"0.5 eV": 45, "0.75 eV": 25, "1 eV": 22, "1.25 eV": 20, "1.5 eV": 20, "2 eV": 20, "3 eV": 13, "5 eV": 11}, "colour_CIELAB": {"L*": 76, "a*": -3, "b*": 3, "C*": 4}, "sunlight_absorbed_by_an_opaque_piece_percent": 47, "daylight_through_a_10_nm_film_percent": 22, "width_of_hyperbolic_range_eV": null, "absorption_of_a_small_sphere_in_water_um2_per_um3": {"400 to 700 nm": 14, "700 to 1350 nm": 6.3}, "mean_interband_ε2_from_800_to_2500_nm": 24}, "ground_state": {"method": "r²SCAN", "program": "dft", "energy_above_hull_meV_per_atom": 39, "magnetic_order": "antiferromagnetic"}, "notes_on_the_results": {"notes": ["The free electrons' plasma energy is 3.53 eV (4.1 along a, 4.1 along b and 1.8 along c). The plasmon is given for light polarised in the direction in which the crystal conducts best. That polarisation's ε₁ first rises through zero at 1.41 eV, but with an ε₂ of 16 that is too damped to count as a plasmon. The lowest zero that is sharp, or has little loss, is the plasmon at 15.57 eV.", "Up to 8 eV, the mean ε₂ of the transitions between bands has a local peak of 15 at 4.4 eV. For light polarised in the direction in which the crystal conducts best, the ε₂ of the transitions between bands is already over 1 at 0.3 eV, the lowest energy that is looked at, so no onset is given. A clear window, in which it stays under 1 just above the plasmon, is looked for only where the plasmon lies under 5 eV.", "At 633 nm, depending on the polarisation, the reflectance runs from 48 to 53%, a contrast of 6 points by the unrounded values.", "The absorption of a small sphere of it in water has no strong, clear peak between 0.5 and 5 eV, but rises to 51 μm² per μm³ by 5 eV. The sphere's plasmon needs ε₁ near −3.5 and a small ε₂.", "From 0.3 eV, the lowest energy that is looked at, to 1.41 eV, ε₁ is negative for one polarisation and positive for another, and that is the widest of several such stretches. But to count as hyperbolic it has to be larger in size than ε₂ in both, and no such range is 0.05 eV wide. Within that stretch it comes nearest at 0.65 eV, where ε is −40 + 39i along a and 23 + 22i along c.", "The order of its spins splits polarisations that the structure makes alike, so its contrast between polarisations and any hyperbolic range may owe something to that order, and aren't given as values.", "The remaining notes are on the crystal's structure and ground state.", "In its magnetic order, a distortion strains the crystal by up to 1.5%, which is averaged out in the structure that is given."]}, "run_times": {"this_property": ["r²SCAN single point with independent-particle optics (8 atoms, 2,048 k-points, 124 bands, k·p interpolation between the k-points, spin-polarised): 61 s on 16 vCPUs (AMD EPYC)."]}}